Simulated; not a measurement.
{"formula": "RuAs2", "space_group": "Pnnm", "property": "the band gap as a Kohn–Sham gap plus an explicit derivative discontinuity", "method": {"name": "the GLLB-SC potential, starting from the crystal as relaxed in r²SCAN", "program": "GPAW 26.7.0", "run_in": "GLLB-SC", "in_general": "Kuisma and colleagues' potential (2010) models exact exchange, and jumps when an electron is added. It runs self-consistently on the ground state's structure, in any antiferromagnetic order, without spin–orbit coupling. Against measured gaps (Tran and Blaha's list, 2017), at measured cells, ours err by 0.35 eV without bias for 29 common s–p semiconductors. They average 0.8 eV too high for 19 wide-gap insulators, and 0.9 too low for four copper(I) compounds. GPAW gives the levels and the discontinuity, and our own scripts find the band edges. Any check in JDFTx uses pseudopotentials from an atomic solver of our own, since it can't read GPAW's files."}, "values": {"band_gap_in_GLLB-SC_in_eV": 0.57, "excess_of_the_least_direct_gap_over_the_band_gap_in_GLLB-SC_in_eV": 0.5}, "structure": {"cell": {"a": 5.435, "b": 6.202, "c": 3.001}, "sites": [["Ru", "2a", 0, 0, 0], ["As", "4g", 0.1708, 0.3668, 0]], "relaxed_in": "r²SCAN", "starting_structure": "a measured one from the Crystallography Open Database"}, "notes_on_the_results": {"notes": ["Band gap in GLLB-SC, by GPAW, on the structure that r²SCAN gave: 0.57 eV, indirect, from a point near k = (0.5, 0.5, 0.15) to a point near k = (0, 0, 0.26). The least direct gap is 1.08 eV, at a point near k = (0, 0.29, 0.25). Here k is in the reciprocal axes of the conventional cell.", "The Kohn–Sham levels lie 0.41 eV apart, and the derivative discontinuity raises the empty ones by 0.17 eV.", "Band gap in r²SCAN itself, by our DFT code in the ground state: 0.57 eV, indirect, from a point near k = (0.5, 0.5, 0.16) to a point near k = (0, 0, 0.25)."]}, "run_times": {"this_calculation": ["GPAW, GLLB-SC ground state and band-edge search (6 atoms, 168 k-points): 48 s on 16 vCPUs (AMD EPYC)."]}}